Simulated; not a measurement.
{"formula": "Zn2InGaCl6", "space_group": "C2/c", "property": "Bader charges", "method": {"name": "r²SCAN+rVV10, with Bader's analysis of the density", "program": "our DFT code", "known_error": "In our tests on over 100 crystals, our DFT code's and VASP's mean charges of an element differed by 0.01 e in the median, and by about 0.3 e at most, in perchlorates, where our DFT code's match a calculation with all the electrons."}, "notes": ["A Bader charge is not an oxidation state: in a salt it's usually smaller, and in an alloy it also counts how the atoms share the space.", "Our own script averages the atoms' charges, and gives any maximum of the density on a bond between two like atoms of a non-metal or metalloid to those atoms.", "The remaining notes are on the crystal's structure and ground state.", "The gap of a halide in r²SCAN+rVV10 is typically 25 to 35% too narrow, by our tests."], "caution": "The crystal's structure or ground state is in some doubt; see the notes after the results.", "values": {"mean_charges_e": {"Zn": 1.17, "In": 0.82, "Ga": 0.78, "Cl": -0.66}, "mean_basin_volumes_Å3": {"Zn": 12.0, "In": 29.6, "Ga": 25.0, "Cl": 28.2}}, "structure": {"cell": {"a": 14.514, "b": 11.815, "c": 5.777, "beta": 91.27}, "sites": [["Zn", "8f", 0.252, 0.0914, 0.1453], ["In", "4e", 0, 0.3738, 0.25], ["Ga", "4e", 0, 0.8737, 0.25], ["Cl", "8f", 0.1109, 0.3387, 0.7441], ["Cl", "8f", 0.1092, 0.1392, 0.2371], ["Cl", "8f", 0.2595, 0.0983, 0.7461]], "relaxed_in": "r²SCAN+rVV10", "starting_structure": "a calculated one from the Alexandria database"}, "ground_state": {"method": "r²SCAN+rVV10", "program": "our DFT code", "energy_above_hull_meV_per_atom": 70, "magnetic_order": "none"}, "notes_on_the_results": {"notes": ["The remaining notes are on the crystal's structure and ground state.", "The crystal's relaxation moved far from the starting structure."]}, "run_times": {"this_property": ["Our DFT code, r²SCAN+rVV10 single point with Bader charges (20 atoms, 80 k-points): 33 s on 16 vCPUs (Intel Xeon)."]}}